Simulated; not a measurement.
{"formula": "HfZrMn4", "space_group": "P6_3mc", "property": "orbital make-up of the electronic states", "method": {"name": "r²SCAN, with Löwdin's projections of the states", "program": "our DFT code", "known_error": "In our tests on 61 crystals, our DFT code and VASP agreed within 0.05 eV on a centre and 1 point on a share nine times in ten, but another choice of orbitals often changes a share by 10 to 60% of itself, and typically moves a centre by 0.1 eV, or by 0.3 for an early metal's d and 0.7 for a metal's p."}, "notes": ["Our DFT code projects the states on free atoms' orbitals, made orthogonal by Löwdin's method, and our own script averages over energy, so counts and shares are approximate.", "A shell's centre is the mean energy of the middle 80% of its filled states, over all its element's atoms, and its marks are the means around their 10% and 90% points. Its count includes its share of the bonds, so a formally empty shell has one too.", "Energies are from the Fermi level, and states are counted down to −12 eV, or −17 for Hf 5d and Zr 4d. A shell may have gaps between its marks, so its centre is a mean and needn't be a level. Weight in a distant band can pull a mark far out, and the centre too.", "Densities of states are of both spins, and are converged to about 5%, except beside narrow peaks and in dips. Those at the Fermi level are averaged over about 0.1 eV, so beside a steep edge they take in its tail.", "The rest of the states lies in shells that aren't named, such as most elements' outer s, or in no orbital, as between the atoms. Most metals' empty p shells aren't projected on, so their neighbours' counts and shares take in part of that weight.", "These states are calculated without spin–orbit coupling, which would split Hf 5d.", "The remaining notes are on the crystal's structure and ground state.", "r²SCAN can give a metal moments that are too large, or that the real one lacks, and can choose the wrong order.", "r²SCAN's large moments on Mn made several metals' volumes over 5% too large in our tests."], "caution": "The crystal's structure or ground state is in some doubt; see the notes after the results.", "structure": {"cell": {"a": 5.196, "c": 8.325}, "sites": [["Hf", "2b", "1/3", "2/3", 0], ["Zr", "2b", "1/3", "2/3", 0.3628], ["Mn", "2a", 0, 0, 0.4322], ["Mn", "6c", 0.1709, 0.8291, 0.6813]], "relaxed_in": "r²SCAN", "starting_structure": "a calculated one, made by putting other elements into a structure from the Materials Project or the Crystallography Open Database and relaxing it with the learned potential PET-OMat"}, "values": {"filled_shells": {"Hf 5d": {"electrons_per_atom": 3.2, "centre_eV": -1.74, "lower_mark_eV": -4.1, "upper_mark_eV": -0.4}, "Zr 4d": {"electrons_per_atom": 3.3, "centre_eV": -1.72, "lower_mark_eV": -4.1, "upper_mark_eV": -0.4}, "Mn 3d": {"electrons_per_atom": 5.6, "centre_eV": -2.75, "lower_mark_eV": -4.0, "upper_mark_eV": -0.8}}, "states_at_the_fermi_level_per_eV_per_atom": 0.49, "mean_states_per_eV_per_atom_in_ranges_from_the_fermi_level": {"−1.5 to 0 eV": 1.04, "−0.3 to 0 eV": 0.76, "0 to 0.3 eV": 0.48, "0 to 1.5 eV": 1.03}, "shares_at_the_fermi_level_percent": {"Mn 3d": 44, "Hf 5d": 16, "Zr 4d": 16, "the rest": 24}, "states_at_the_fermi_level_per_eV_per_atom_of_its_element": {"Hf 5d": 0.49, "Zr 4d": 0.47, "Mn 3d": 0.32}}, "ground_state": {"method": "r²SCAN", "program": "our DFT code", "energy_above_hull_meV_per_atom": 3, "magnetic_order": "antiferromagnetic"}, "notes_on_the_results": {"notes": ["Within 1.5 eV of the Fermi level the density of states, per eV and atom and averaged over about 0.1 eV, is highest (1.66) at −0.60 eV. It stays above half of that from −1.13 to −0.18 eV. Within 1.5 eV of the Fermi level it is lowest (0.39) at +0.30 eV.", "The remaining notes are on the crystal's structure and ground state.", "A non-collinear magnetic order, of which none was calculated, is likely to be lower.", "In its magnetic order, a distortion strains the crystal by up to 1.3% and shifts atoms by up to 0.07 Å, which is averaged out in the structure that is given."]}, "run_times": {"this_property": ["Our DFT code, r²SCAN single point with density of states (24 atoms, 140 k-points, 832-point k-mesh for the density of states, spin-polarised): 8.7 min on 16 vCPUs (AMD EPYC)."]}}